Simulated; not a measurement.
{"formula": "Ni5Sb", "space_group": "Cmme", "property": "electric field gradients and quadrupole couplings", "method": {"name": "r²SCAN", "program": "our DFT code", "known_error": "In our tests on 74 crystals, none a known magnet or with a U, 83 quadrupole couplings lay typically 10% from the measured ones, but small ones can be far off, and in four salts with nearly degenerate d orbitals Fe's Mössbauer splittings were mostly 1.6 to 3 times too large."}, "notes": ["The gradients are for atoms at rest. Vzz is the tensor's principal value of largest size. A coupling is the size of eQVzz/h, for the isotope's tabulated quadrupole moment Q (Stone, IAEA, INDC(NDS)-0833, 2021). A site's number counts its element's sites in the structure's order.", "Spin–orbit coupling is left out, which can move the gradients at and beside Sb. In our tests it moved some heavy elements' by next to nothing, and Bi's in Bi₂Se₃ by over half.", "The gradient at Ni1, Ni2, Ni3 and Ni4 is less sure than the known error says. In our repeats of gradients over 0.3 × 10²¹ V/m² that passed our other checks, our DFT code's and VASP's sizes differed by over a quarter at 17 of 48 sites of Ni and 12 of 44 of Ir, against 4% of all others.", "The gradients are those of the magnetic state, whose order, uneven filling of the orbitals or slight distortion can give a site a gradient or an asymmetry that the structure's symmetry forbids. Where it makes a site's atoms differ, the largest is given. An NQR line leaves out the hyperfine field of that order, which would split it."], "caution": "Some of these results are doubtful; see the notes after them.", "values": {"sites": {"Ni1": {"Vzz_1e21_V_per_m2": 2.34, "asymmetry": 0.03, "isotope": "61Ni", "quadrupole_coupling_size_MHz": 9.18, "highest_NQR_line_MHz": 4.59}, "Ni2": {"Vzz_1e21_V_per_m2": 3.07, "asymmetry": 0.52, "isotope": "61Ni", "quadrupole_coupling_size_MHz": 12.0, "highest_NQR_line_MHz": 6.29}, "Ni3": {"Vzz_1e21_V_per_m2": 0.65, "asymmetry": 0.24, "isotope": "61Ni", "quadrupole_coupling_size_MHz": 2.54, "highest_NQR_line_MHz": 1.28}, "Ni4": {"Vzz_1e21_V_per_m2": -1.55, "asymmetry": 0.82, "isotope": "61Ni", "quadrupole_coupling_size_MHz": 6.09, "highest_NQR_line_MHz": 3.37}, "Sb": {"Vzz_1e21_V_per_m2": 3.35, "asymmetry": 0.31, "Vzz_axis": "along c (towards a neighbouring Ni)", "isotope": "121Sb", "quadrupole_coupling_size_MHz": 44.0, "highest_NQR_line_MHz": 12.9}}}, "structure": {"cell": {"a": 5.132, "b": 7.117, "c": 7.81}, "sites": [["Ni", "4a", 0.25, 0, 0], ["Ni", "4g", 0, 0.25, 0.181], ["Ni", "4g", 0, 0.25, 0.4948], ["Ni", "8l", 0.25, 0, 0.3447], ["Sb", "4g", 0, 0.25, 0.83]], "relaxed_in": "r²SCAN", "starting_structure": "a calculated one from the Alexandria database"}, "ground_state": {"method": "r²SCAN", "program": "our DFT code", "energy_above_hull_meV_per_atom": 54, "magnetic_order": "antiferromagnetic", "kind_of_order_is_decided_in_this_method": false}, "notes_on_the_results": {"notes": ["By Löwdin's projections, Sb's p orbital along the axis of Vzz holds 1.22 electrons, and the two across it 1.24 each on average. These counts move charge from anions to cations, so they compare only between sites with like neighbours, and to about 0.03 electron. In our tests an imbalance of under 0.2 electron followed the gradient poorly.", "At Ni1, Ni2, Ni3 and Ni4, a coarser mesh of k-points may change the gradient by up to a quarter, or by 0.04 × 10²¹ V/m² where it is small.", "Where the asymmetry is near 1, Vzz's sign and axis say little.", "The remaining notes are on the crystal's structure and ground state.", "The magnetic order is undecided, since the lowest states are too close to rank with confidence. DFT often gives a metal weak moments that the real one lacks, so this one's may not be real."]}, "run_times": {"this_property": ["Our DFT code, r²SCAN single point with electric field gradients, 2 runs (24 atoms, spin-polarised): 1.8 min (384 k-points) and 2.6 min (648 k-points) on 16 vCPUs (AMD EPYC).", "Our DFT code, r²SCAN single point (24 atoms, 384 k-points, spin-polarised): 2.0 min on 16 vCPUs (AMD EPYC).", "Together these used 1.7 vCPU-hours."]}}